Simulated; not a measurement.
{"formula": "Bi2Te3", "space_group": "R-3m", "property": "the electronic and static permittivities, Born charges and optical vibrations at Γ", "method": {"name": "the dielectric response, starting from the crystal as relaxed in r²SCANh", "program": "our DFT code", "as_run": ["Our DFT code calculated the response to a field and the vibrations at Γ by perturbation theory in r²SCANh, for the relaxed crystal. The force constants come from a coarser k-mesh than usual, and are corrected by the change that r²SCAN shows between the two."], "in_general": "Perturbation theory gives the electronic permittivity and, except in most magnets, the Born charges. Where it can't take the ground state's functional, another stands in. Harmonic vibrations give the ions' part. Against measurements, r²SCAN's electronic permittivity was typically 5% off (HSE06's 2%), at worst 31% high or 66% low, and the top frequency 3%. Across 120 crystals, r²SCAN's static permittivity was typically 4% off below 20, and 21% above. Our DFT code gives the electrons' response and force constants. A repeat uses VASP. Our own scripts take slopes where runs give only forces or Berry phases, impose symmetry and sum rules, find the modes, and apply Gonze and Lee's formulas."}, "notes": ["Our DFT code calculated the response to a field and the vibrations at Γ by perturbation theory in r²SCANh, for the relaxed crystal. The force constants come from a coarser k-mesh than usual, and are corrected by the change that r²SCAN shows between the two."], "caution": "Some of these results are doubtful; see the notes after them.", "values": {"electronic_permittivity": null, "static_permittivity": null, "refractive_index": null, "birefringence": null, "lowest_optical_vibration_at_Γ_in_cm⁻¹": null, "highest_vibration_at_Γ_without_the_longitudinal_shift_in_cm⁻¹": null, "highest_vibration_at_Γ_with_the_longitudinal_shift_in_cm⁻¹": null}, "structure": {"cell": {"a": 4.4, "c": 32.513}, "sites": [["Bi", "6c", 0, 0, 0.3963], ["Te", "3a", 0, 0, 0], ["Te", "6c", 0, 0, 0.2181]], "relaxed_in": "r²SCANh", "starting_structure": "a measured one from the Crystallography Open Database"}, "notes_on_the_results": {"notes": ["This tool's values are printed only as calculated, and are too unsure to count as results. The response to a field didn't converge with the k-points of our usual mesh, nor with those of a finer one.", "Electronic permittivity ε∞, with the ions held: 21.01 in the plane of a and b and 11.42 along c, with a mean of 17.82. Well below the gap and above the vibrations, the mean gives a refractive index of 4.221, and the birefringence is 1.204, with the lower index for a field along c.", "Born charges in e, as means over directions: Bi +5.71 (principal values +2.39, +7.37 and +7.37), Te1 −4.97 (principal values −5.84, −5.84 and −3.23), Te2 −3.23 (principal values −4.45, −4.45 and −0.77).", "Static permittivity, with the ions free and the cell held: 107 in the plane of a and b and 14.0 along c, with a mean of 75.9. Of the 58.1 that the ions add to the mean, 56.5 comes from the vibration at 58 cm⁻¹ (kinetic energy 56% Te and 44% Bi). The polar vibrations' mean frequency, weighted by what each adds and taken over inverse squares, is 59 cm⁻¹.", "Optical vibrations at Γ, without the longitudinal shift, in cm⁻¹: 37 (×2), 58* (×2), 59, 104* (×2), 108 (×2), 112*, 139*, 148. Those marked * are infrared-active. The lowest one's kinetic energy is 72% Bi and 28% Te, and the highest one's 53% Te and 47% Bi. With the field that a long polar wave brings, the polar vibrations reach 147 cm⁻¹ at most, so the highest frequency is still the 148 of one that isn't polar."], "on_the_method": {"caveats": ["This tool's values are printed only as calculated, and are too unsure to count as results."]}}, "run_times": {"this_calculation": ["Our DFT code, r²SCANh DFPT Γ-point phonons with their ground state (5 atoms, 100 k-points): 13 min on 32 vCPUs (Intel Xeon).", "Our DFT code, r²SCAN DFPT Γ-point phonons with their ground state, 2 runs (5 atoms): 74 s (100 k-points) and 3.9 min (144 k-points) on 16 vCPUs (Intel Xeon).", "Our DFT code, r²SCANh single point (5 atoms, 50 k-points): 20 s on 16 vCPUs (Intel Xeon).", "Our DFT code, r²SCANh DFPT permittivity and Born charges with their ground state (5 atoms, 50 k-points): 4.0 min on 16 vCPUs (Intel Xeon).", "Our DFT code, r²SCANh DFPT permittivity and Born charges with their ground state (5 atoms, 256 k-points): 9.0 h on 32 vCPUs (AMD EPYC).", "Our DFT code, r²SCAN DFPT permittivity and Born charges with their ground state (5 atoms, 50 k-points): 1.8 min on 4 vCPUs (Intel Xeon).", "Our DFT code, r²SCAN DFPT permittivity and Born charges with their ground state, 2 runs (5 atoms): 3.0 min (144 k-points, 192-point k-mesh for the field's response in a reduced basis, 2,304-point k-mesh for the sum of the electric susceptibility) and 3.3 min (256 k-points) on 16 vCPUs (Intel Xeon).", "Together these used 300 vCPU-hours."]}}